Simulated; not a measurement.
{"formula": "SrZr4(AsO4)6", "space_group": "R-3", "property": "point defect", "of": {"defect": "Mo on As's site"}, "method": {"name": "HSE06 supercell at one k-point, with the atoms held where r²SCAN left them after a search in PBEsol, and corrected for its size", "program": "VASP 6.6.1, with our DFT code for the band gap and the permittivities, and pydefect 0.10.1 for the correction"}, "notes": ["Charges from +1 to −3 were calculated, in a supercell of 105 atoms whose images lie 9.6 Å apart. There, at one mean-value k-point, away from Γ, VASP relaxed 20 defect structures with PBEsol, and then, with r²SCAN, the best at each charge that the defect held. A relaxation stops, often at its first step in the second functional, once it is predicted to gain under 4 meV more in the first or 8 meV in the second, and that gain is counted. One that runs out of steps may have up to 50 meV left. The size correction (after Kumagai and Oba) uses a static permittivity of 9.4 to 12.5 by axis.", "VASP then ran HSE06 on five of the defect's structures and on the perfect cell, with the atoms held. Those are the states that were stable in r²SCAN or might become so, with any other spin that lay lowest in PBEsol but that neither of the two could hold, and the hybrid hasn't tested any other charge. The valence-band top is the perfect cell's highest level, moved by r²SCAN's step from its k-point to the true top, and the gap of 6.4 eV is HSE06's by our DFT code.", "Each charge's spin was chosen at a k-point that splits degenerate levels, and in PBEsol unless another came close there, so a higher one may be the true one. Only the nearest neighbours are listed, so longer bonds may be left out.", "The remaining notes are on the crystal's structure and ground state.", "The gap in r²SCAN is typically 20 to 30% too narrow, by our tests."], "caution": "Some of these results are doubtful; see the notes after them.", "values": {"host_band_gap_eV": 6.4, "stable_charges": null, "transition_levels": [{"charges": "+1/-1", "above_valence_band_eV": 4.18, "below_conduction_band_eV": 2.23}, {"charges": "-1/-3", "above_valence_band_eV": null, "below_conduction_band_eV": null}]}, "structure": {"cell": {"a": 8.992, "c": 24.056}, "sites": [["Sr", "3a", 0, 0, 0], ["Zr", "6c", 0, 0, 0.1469], ["Zr", "6c", 0, 0, 0.3561], ["As", "18f", 0.0073, 0.287, 0.7477], ["O", "18f", 0.0131, 0.1811, 0.0862], ["O", "18f", 0.0019, 0.8111, 0.192], ["O", "18f", 0.0727, 0.2191, 0.4016], ["O", "18f", 0.0805, 0.216, 0.696]], "relaxed_in": "r²SCAN", "starting_structure": "a calculated one from the Materials Project"}, "ground_state": {"method": "r²SCAN", "program": "our DFT code", "energy_above_hull_meV_per_atom": 0, "magnetic_order": "none"}, "notes_on_the_results": {"notes": ["The study in r²SCAN has these doubts. At a charge of −3, but for the move of the conduction-band bottom to HSE06's, electrons are bound hardly more deeply than in the perfect crystal, if at all, and may lie on the host. So that charge isn't counted. Whether a charge more negative than −1 is stable isn't known, since that turns on an energy that this method can't give. The hybrid ran only on its structures, so a level beside a charge of −3 isn't settled here either.", "As the Fermi level rises through the gap, the defect's charge seems to go from +1 to −1, then −3. (+1/−1) lies 4.18 eV above the valence-band top and 2.23 eV below the conduction-band bottom. It takes more than one electron at once (negative U), and there the charge 0 lies 0.10 eV higher. (−1/−3) isn't settled, and came out 4.88 eV above the valence-band top and 1.52 eV below the conduction-band bottom. It takes more than one electron at once, but there the charge −2 lies 0.04 eV higher, so near that a negative U isn't shown.", "Counting from the valence-band top, the study from r²SCAN's energies, in the same gap, has (+1/−1) at 4.03 eV; (−1/−3) at 4.75 eV. Not all of that study's levels are settled.", "At a charge of +1, it has 4 O at 1.77 Å, where As had 4 O at 1.68 Å. At a charge of −1, it has 5 O at 1.78 to 1.91 Å, where As had 4 O at 1.68 Å, and lies 0.3 Å off the site, and one O atom has moved 1.4 Å towards the defect's site. At a charge of −3, it has 5 O at 1.75 to 1.95 Å, where As had 4 O at 1.68 Å, and 2 O atoms have moved 1.3 to 1.6 Å off their sites.", "At a charge of +1, HSE06 leaves a force of 1.1 eV/Å, net of any in the perfect cell, on an atom, so that state might gain up to some tenths of an eV by relaxing.", "At a charge of −3 at least one starting structure didn't settle, or rearranged the whole cell, and is left out. Where Mo has a partly filled d or f shell, its levels are less sure, since its structures and spins come from semilocal functionals, and a hybrid too can misplace such a shell.", "HSE06 often makes so wide a gap too narrow, by a few tenths of an eV or, in the widest, by over 2 eV, so levels may lie further from one edge or both than is given, and one just inside the true gap may be missed."], "on_the_method": {"known_error": "Twenty donors' levels were 0.13 eV from measured ones on average, but the eight deeper than 0.1 eV were 0.3 off and the worst 1.2."}}, "run_times": {"this_property": ["Our DFT code, r²SCAN single point (35 atoms, 16 k-points): 10 s on 4 vCPUs (AMD EPYC).", "Our DFT code, HSE06 single point with band energies (35 atoms, 16 k-points, bands at 2 k-points): 2.6 min on 16 vCPUs (AMD EPYC).", "Our DFT code, r²SCAN single point with band energies (35 atoms, 50 k-points, bands at 4 k-points): 12 s on 16 vCPUs (AMD EPYC).", "Our DFT code, r²SCAN DFPT Γ-point phonons, permittivity and Born charges with their ground state (35 atoms, 16 k-points, further k-points of its own for the field's response): 83 s on 16 vCPUs (AMD EPYC).", "pydefect, finite-size charge corrections, 26 runs: 2 to 4 s each on 4 vCPUs, summing to 70 s.", "Its runs, timed or not, include those on the perfect crystal, and the semilocal search for the defect's structures."]}}